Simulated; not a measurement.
{"reaction": "GeMe3(NSi2H6) → GeMe3 + NSi2H6", "what": "Loss of NSi2H6 from (disilylamino)trimethylgermane as a radical, in the gas", "ligands": {"Me": "methyl", "NSi2H6": "disilylamido"}, "about": "Each species is calculated as one uncharged molecule in vacuum, in its lowest form found, whatever its form in a real solid, liquid or vapour. Molecules are chosen to fill series, and some have never been made.", "series": ["Loss of NSi2H6 from MMe3(NSi2H6) as a radical, in the gas", "Loss of X from GeMe3X as a radical, in the gas"], "method": {"program": "The DFT code, in Gaussian basis sets, with all electrons and scalar relativity (X2C).", "structures": "Shapes, conformers and spins were searched with the learned potential OrbMol-v2. The lowest few of each spin were then relaxed in PBE0-D3(BJ), which also gave the harmonic vibrations. That used x2c-TZVPPall on C and H, and the energies' basis on other atoms.", "energies": "Single points on those structures, each with a search for lower electronic states, in x2c-TZVPPall (quadruple zeta from K on) with added diffuse functions, and with no counterpoise correction. Open shells are unrestricted, and so is a singlet where that lowers it. Each species has the spin that is lowest in ωB97M-V, which is the main method. ωB97M(2) is a double hybrid.", "CCSD(T)": "On restricted Hartree–Fock orbitals, in x2c-TZVPPall, plus MP2's change on going to x2c-QZVPPall with added diffuse functions. Hf to Hg instead have cc-pwCVTZ-PP and cc-pwCVQZ-PP, with core potentials. The valence is correlated, with any shells just under it, and the rest is frozen. It isn't extrapolated to a complete basis.", "thermal_terms": "An ideal gas at 1 bar, of rigid rotors with PBE0-D3(BJ)'s unscaled harmonic vibrations. The entropy of modes under about 100 cm⁻¹ is damped by Grimme's formula. Only one conformer counts, so entropies and free energies of floppy molecules are rough. All the methods share these terms, and the spin–orbit shift.", "charges_and_bond_orders": "Intrinsic charges and spin populations come from the DFT code's own form of intrinsic atomic orbitals, and bond orders are Wiberg–Mayer indices in similar orbitals.", "spin_orbit_coupling": "Only degenerate radicals' first-order lowering is counted, from their PBE0 orbitals, or for a free atom from the DFT code's built-in PBE atom."}, "check_against_measurements": "This reaction counts as unchecked, as the check had too few cases like it. On 36 measured main-group bond enthalpies (nearly all to H, halogens or alkyls, and none of them to Ga or In), ωB97M-V is off by a mean of 10 kJ/mol (3.1%), and passes the marks that were set beforehand.", "check_of_the_search": "Of 139 random reactions that were searched again, with 2.5 times the effort and other random starts, 0 of 263 species and 2 of 32 saddles came out over 4 kJ/mol lower. The largest fall in a barrier was 41 kJ/mol (13%). The reaction enthalpies moved by a mean of 0.1 kJ/mol (0.04%). That leaves out 1 whose repeat hadn't ended.", "products_less_reactants": {"enthalpy_at_298_K_kJ_per_mol": {"ωB97M-V": 406.5, "PBE0-D3(BJ)": 394.1, "r²SCAN-D4": 378.1, "ωB97M(2)": 418.0, "CCSD(T)": 417.3}, "agreement": "The 5 values agree on its sign. They span 40 kJ/mol, or 10% of ωB97M-V's.", "its_parts_kJ_per_mol": {"ωB97M-V electronic energy": 418.2, "spin–orbit shift": 0.0, "PBE0-D3(BJ) zero-point energy": -14.2, "heating to 298 K": 2.5}, "PBE0-D3(BJ)_entropy_at_298_K_J_per_mol_K": 195, "ωB97M-V_Gibbs_energy_at_1_bar_kJ_per_mol": {"298 K": 348, "500 K": 309, "700 K": 271}, "D3(BJ)_dispersion's_part_of_PBE0's_value_kJ_per_mol": 21.0}, "the_broken_bond_in_PBE0-D3(BJ)": {"ligand": "NSi2H6", "distances_Å": {"Ge–N": 1.872}, "bond_order": 0.79, "relaxed_force_constant_N_per_m": 285, "ligand's_intrinsic_charge_e": -0.4, "ligand's_Bader_charge_e": -0.61, "electronic_energy_to_part_the_unrelaxed_fragments_kJ_per_mol": 418, "their_relaxation_afterwards_kJ_per_mol": {"the rest": -1, "the ligand": -12}}, "ceilings_on_the_rate": {"method": "A rough ceiling, as no path was searched: the equilibrium constant, times the rate at which the two products would rejoin if every collision of hard spheres 5 Å across did so, and at most kT/h. A barrier to rejoining, a change of spin or the need to line up makes the real rate lower, perhaps by powers of ten. It's the forward rate alone, in the high-pressure limit, so a small molecule at a reactor's pressure can be far slower, and a surface far faster. The rates aren't checked against measurements, and an error of 10 kJ/mol changes one 8-fold at 300 °C. The methods share their entropies, whose error can be tenfold too, and isn't in the spread.", "200 °C": {"log10_of_the_rate_per_s": {"ωB97M-V": -24.9, "PBE0-D3(BJ)": -23.6, "r²SCAN-D4": -21.8, "ωB97M(2)": -26.2, "CCSD(T)": -26.1}, "spread_across_methods_in_powers_of_ten": 4.4, "in_ωB97M-V": {"set_by": "the products' parting", "ΔH_kJ_per_mol": 405, "log10_of_the_prefactor_of_exp(−ΔH/RT)_per_s": 19.8}}, "300 °C": {"log10_of_the_rate_per_s": {"ωB97M-V": -17.2, "PBE0-D3(BJ)": -16.1, "r²SCAN-D4": -14.6, "ωB97M(2)": -18.2, "CCSD(T)": -18.2}, "spread_across_methods_in_powers_of_ten": 3.6, "in_ωB97M-V": {"set_by": "the products' parting", "ΔH_kJ_per_mol": 404, "log10_of_the_prefactor_of_exp(−ΔH/RT)_per_s": 19.7}}, "400 °C": {"log10_of_the_rate_per_s": {"ωB97M-V": -11.7, "PBE0-D3(BJ)": -10.8, "r²SCAN-D4": -9.5, "ωB97M(2)": -12.6, "CCSD(T)": -12.6}, "spread_across_methods_in_powers_of_ten": 3.1, "in_ωB97M-V": {"set_by": "the products' parting", "ΔH_kJ_per_mol": 403, "log10_of_the_prefactor_of_exp(−ΔH/RT)_per_s": 19.5}}}, "species": [{"species": "GeMe3(NSi2H6)", "name": "(disilylamino)trimethylgermane", "formula": "C3H15GeNSi2", "spin": "singlet", "starts_relaxed": {"by the learned potential": 24, "by DFT, until clearly higher": 2}, "in_PBE0-D3(BJ)": {"bonds_to_the_centre": [{"ligand": "Me", "count": 3, "distances_Å": {"Ge–C": 1.944}, "bond_order": 0.91, "relaxed_force_constant_N_per_m": 261, "ligand's_intrinsic_charge_e": -0.24}, {"ligand": "NSi2H6", "count": 1, "distances_Å": {"Ge–N": 1.872}, "bond_order": 0.79, "relaxed_force_constant_N_per_m": 285, "ligand's_intrinsic_charge_e": -0.4}], "angles_degrees": {"C–Ge–C": [111, 112], "C–Ge–N": [107, 108]}, "centre's_charge_e": {"intrinsic": 1.12, "Bader": 1.76}, "dipole_moment_D": 1.96, "highest_filled_level_eV": -7.09, "orbital_gap_eV": 6.73, "zero_point_energy_kJ_per_mol": 438.0, "entropy_at_298_K_J_per_mol_K": 485, "strongest_harmonic_infrared_bands_[cm⁻¹,km/mol]": [[835, 192], [938, 358], [946, 465], [2191, 285], [2200, 279]], "atoms_Å": "Ge 0.000 0.000 0.000; C -0.883 0.650 1.605; H -0.160 0.676 2.422; H -1.272 1.658 1.460; H -1.704 -0.006 1.894; C 1.438 1.193 -0.535; H 1.049 2.200 -0.687; H 2.207 1.226 0.238; H 1.894 0.849 -1.463; C 0.635 -1.821 0.248; H 1.387 -1.854 1.038; H 1.082 -2.198 -0.672; H -0.195 -2.470 0.526; Si -0.830 -0.515 -2.954; N -1.278 -0.012 -1.367; Si -2.894 0.506 -1.079; H -1.653 -1.659 -3.433; H 0.595 -0.945 -2.927; H -0.963 0.579 -3.956; H -3.649 0.377 -2.356; H -3.577 -0.316 -0.042; H -2.967 1.924 -0.633"}}, {"species": "GeMe3", "name": "trimethylgermanium", "formula": "C3H9Ge", "spin": "doublet", "⟨S²⟩_in_ωB97M-V": 0.751, "starts_relaxed": {"by the learned potential": 16, "by DFT, until clearly higher": 1}, "in_PBE0-D3(BJ)": {"bonds_to_the_centre": [{"ligand": "Me", "count": 3, "distances_Å": {"Ge–C": 1.962}, "bond_order": 0.94, "relaxed_force_constant_N_per_m": 238, "ligand's_intrinsic_charge_e": -0.24}], "angles_degrees": {"C–Ge–C": [110]}, "centre's_charge_e": {"intrinsic": 0.71, "Bader": 1.12}, "centre's_intrinsic_spin_population": 0.85, "dipole_moment_D": 0.63, "highest_filled_level_eV": -5.24, "orbital_gap_eV": 3.33, "zero_point_energy_kJ_per_mol": 285.1, "entropy_at_298_K_J_per_mol_K": 354, "strongest_harmonic_infrared_bands_[cm⁻¹,km/mol]": [[592, 64], [840, 120], [3043, 33], [3132, 24], [3158, 20]], "atoms_Å": "Ge 0.000 0.000 0.000; C 1.305 0.403 -1.408; H 0.815 0.469 -2.379; H 1.784 1.363 -1.193; H 2.074 -0.368 -1.454; C -1.364 1.409 0.058; H -0.885 2.368 0.274; H -2.096 1.201 0.838; H -1.881 1.484 -0.898; C 0.912 -0.106 1.733; H 1.391 0.853 1.950; H 1.676 -0.882 1.718; H 0.201 -0.328 2.529"}}, {"species": "NSi2H6", "name": "disilylaminyl radical", "formula": "H6NSi2", "smiles": "[SiH3][N][SiH3]", "spin": "doublet", "⟨S²⟩_in_ωB97M-V": 0.754}], "run_times": ["search over shapes, conformers and spins, with the learned potential OrbMol-v2, 3 runs (9 to 22 atoms): 14 to 152 s each on 4 vCPUs (AMD EPYC).", "PBE0-D3(BJ) relaxations and vibrations, in the DFT code (22 atoms): 206 s on 8 vCPUs (AMD EPYC).", "single points in four functionals, with PBE0's charges and bond orders, in the DFT code (22 atoms): 126 s on 8 vCPUs (AMD EPYC).", "PBE0-D3(BJ) relaxations and vibrations, in the DFT code, 2 runs (9 to 13 atoms): 34 to 67 s each on 4 vCPUs (AMD EPYC).", "single points in four functionals, with PBE0's charges and bond orders, in the DFT code, 2 runs (9 to 13 atoms): 33 to 63 s each on 4 vCPUs (AMD EPYC).", "CCSD(T) in a triple-zeta basis, and MP2 in a quadruple-zeta one, in the DFT code (22 atoms): 257 s on 32 vCPUs (AMD EPYC).", "CCSD(T) in a triple-zeta basis, and MP2 in a quadruple-zeta one, in the DFT code (13 atoms): 96 s on 16 vCPUs (AMD EPYC).", "CCSD(T) in a triple-zeta basis, and MP2 in a quadruple-zeta one, in the DFT code (9 atoms): 49 s on 8 vCPUs (AMD EPYC).", "PBE0-D3(BJ) single points of the two unrelaxed fragments, in the DFT code (13 atoms): 8 s on 8 vCPUs (AMD EPYC)."]}